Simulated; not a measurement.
{"formula": "C19H15FO2", "space_group": "P-1", "property": "effective masses", "method": {"name": "r²SCAN+rVV10 without spin–orbit coupling or phonons, as the bare bands' conductivity masses, averaged over each edge's carriers at 300 K", "program": "The DFT code and BoltzTraP2 26.3.1"}, "notes": ["A carrier's mass is the harmonic mean over directions.", "The distance to the next band is the least at one k-point, among the states within 0.1 eV of the edge.", "A density-of-states mass gives the effective density of states at 300 K, and can lie under the conductivity mass where a band isn't parabolic.", "Values are capped at 50 mₑ. A heavier mass is only rough, and the interpolation's noise can make it far too light.", "Coordinates of k are in the reciprocal axes of the conventional cell.", "The remaining notes are on the crystal's structure and ground state.", "In a crystal of molecules, the gap in r²SCAN+rVV10 was typically 35 to 45% narrower than by G₀W₀ in our tests."], "values": {"electron_mass_mₑ": 41, "electron_masses_by_direction_mₑ": {"at 3° from [110]": 19, "at 4° from [1−1−1]": "over 50", "at 5° from [101]": "over 50"}, "electron_density_of_states_mass_mₑ": 14, "effective_density_of_conduction_states_at_300_K_per_cm3": 1.3e+21, "conduction_bottom_at": "near k = (0.13, −0.21, 0.41)", "distance_to_the_next_conduction_band_eV": 0.05, "hole_mass_mₑ": 23, "hole_masses_by_direction_mₑ": {"at 19° from [1−10]": 14, "at 7° from [110]": 24, "at 9° from the normal to the ab plane": "over 50"}, "hole_density_of_states_mass_mₑ": 11, "effective_density_of_valence_states_at_300_K_per_cm3": 8.8e+20, "valence_top_at": "zone-boundary point k = (0.5, −0.5, 0)", "distance_to_the_next_valence_band_eV": 0.01}, "structure": {"cell": {"a": 7.439, "b": 10.08, "c": 10.57, "alpha": 114.09, "beta": 92.22, "gamma": 102.49}, "sites": [["C", "2i", 0.0047, 0.4887, 0.2227], ["C", "2i", 0.0248, 0.2316, 0.4087], ["C", "2i", 0.0341, 0.9245, 0.7123], ["C", "2i", 0.0418, 0.894, 0.0709], ["C", "2i", 0.0535, 0.6191, 0.7217], ["C", "2i", 0.0829, 0.3516, 0.3554], ["C", "2i", 0.0874, 0.0265, 0.192], ["C", "2i", 0.1272, 0.4875, 0.8603], ["C", "2i", 0.1375, 0.1973, 0.9597], ["C", "2i", 0.1694, 0.2355, 0.5179], ["C", "2i", 0.193, 0.5703, 0.2512], ["C", "2i", 0.2102, 0.0263, 0.7408], ["C", "2i", 0.2457, 0.6921, 0.7472], ["C", "2i", 0.2615, 0.1585, 0.8648], ["C", "2i", 0.2647, 0.4337, 0.3796], ["C", "2i", 0.3108, 0.5638, 0.8862], ["C", "2i", 0.32, 0.5441, 0.3296], ["C", "2i", 0.3412, 0.0057, 0.6365], ["C", "2i", 0.371, 0.6659, 0.8276], ["H", "2i", 0.0794, 0.406, 0.9017], ["H", "2i", 0.0966, 0.7472, 0.5394], ["H", "2i", 0.1047, 0.1602, 0.563], ["H", "2i", 0.1452, 0.8663, 0.0015], ["H", "2i", 0.1788, 0.2995, 0.056], ["H", "2i", 0.217, 0.3485, 0.6021], ["H", "2i", 0.2341, 0.6531, 0.2099], ["H", "2i", 0.2893, 0.1991, 0.4724], ["H", "2i", 0.2965, 0.7699, 0.7025], ["H", "2i", 0.3697, 0.4113, 0.4364], ["H", "2i", 0.3992, 0.2314, 0.8838], ["H", "2i", 0.4105, 0.5435, 0.9493], ["H", "2i", 0.4127, 0.9205, 0.3927], ["H", "2i", 0.4646, 0.6063, 0.3514], ["H", "2i", 0.5166, 0.7237, 0.8452], ["O", "2i", 0.2912, 0.9233, 0.5106], ["O", "2i", 0.4873, 0.9119, 0.3127], ["F", "2i", 0.2613, 0.1147, 0.2162]], "relaxed_in": "r²SCAN+rVV10", "starting_structure": "a measured one from the Crystallography Open Database"}, "ground_state": {"method": "r²SCAN+rVV10", "program": "dft", "energy_above_hull_meV_per_atom": 177, "magnetic_order": "none"}, "notes_on_the_results": {"notes": ["The conduction band comes within 0.02 eV of its bottom at the zone-boundary point k = (0.5, −0.5, 0) too.", "Electrons, whose edge lies at a point near k = (0.13, −0.21, 0.41): 19.1 mₑ at 3° from [110], 62 at 4° from [1−1−1] and 220 at 5° from [101], with a harmonic mean of 41.1. Their band comes within 0.02 eV of that edge at the zone-boundary point k = (0.5, −0.5, 0), where the gap counts as direct. Their density-of-states mass, with all bands and valleys, is 14.1 mₑ. At the edge's own wavevector, the next band lies 0.18 eV higher. Among the states within 0.1 eV of the edge, that vertical distance falls to about 0.05 eV.", "Holes, whose edge lies at the zone-boundary point k = (0.5, −0.5, 0): 13.9 mₑ at 19° from [1−10], 23.6 at 7° from [110] and 71 at 9° from the normal to the ab plane, with a harmonic mean of 23.4. Their density-of-states mass, with all bands and valleys, is 10.7 mₑ. At the edge's own wavevector, the next band lies 0.08 eV lower. Among the states within 0.1 eV of the edge, that vertical distance falls to about 0.01 eV.", "The remaining notes are on the crystal's structure and ground state.", "Its volume ends 7% smaller than in the measured structure from which it began. The calculation leaves out thermal and zero-point expansion."], "on_the_method": {"known_error": "We have no test on crystals of molecules or on bands as narrow as its electrons' and holes', whose masses depend strongly on the functional, and whose real carriers often hop as small polarons."}}, "run_times": {"this_property": ["r²SCAN+rVV10 single point with band energies, 5 runs (74 atoms, 12 k-points): from 9 s (bands at 1 k-point) to 62 s (bands at 320 k-points) on 16 vCPUs (AMD EPYC), summing to 3.2 min.", "BoltzTraP2, band interpolation and Boltzmann transport (74 atoms, 5 bands, 164 irreducible k-points): 3 s on 4 vCPUs (AMD EPYC).", "Together these used 52 vCPU-minutes."]}}